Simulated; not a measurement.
{"film": "amorphous In–Zn oxide (In:Zn = 5:1)", "defect": "one added H", "series": "Added H atoms in amorphous In–Zn oxide (In:Zn = 5:1), from site to site", "method": "Plane-wave PAW DFT in our DFT code, at the one k-point (¼, ¼, ¼) and at the film's own fixed lattice. r²SCAN found the structures, with the middle of a smooth cutoff at 330 eV in the searches and then at 540 eV. HSE06, DD-PBE0 and HISS are single points at those structures, at 510 eV. DD-PBE0 has 1/ε∞ = 0.244 of exact exchange, by the film's calculated ε∞, and HISS is a double range-separated hybrid. An even number of electrons was relaxed without spin, and then tested for a lower magnetic state in r²SCAN, but in the hybrids only at saddles with a narrow gap. \"HSE06, relaxed\" is no single point, but has each structure converged again in HSE06. At each charge DFT relaxed starting structures about the site, and for a full shell that stayed there a learned potential proposed more. The lowest form at the site was taken, which needn't be the lowest in the cell. Where hops were searched, it then settled, step by step, into any lower minimum that it reaches with its electrons kept, either over less than 0.2 eV or, if that minimum is no hop away, by a way no higher than its lowest hop. Values are for the settled form unless they say otherwise. H was searched throughout one sphere, of radius 3.5 Å about an O, so its forms lie at different places. At +1 it's a hydroxyl. At −1 it was searched as H⁻ on metal, and separately as a hydroxyl beside two electrons that metals trap within 4.2 Å of the H, and a level takes the lower of those in each method unless it says otherwise. That second search mostly began by drawing two metals together as the O between them made way. It had no learned potential, hops or settling, so how fast its form arises is unknown, and charge 0 wasn't started from it. A formation energy has the Fermi level at the conduction edge, counts O from ½O₂ and H from ½H₂ at rest, and has Kumagai and Oba's correction for a charge's images. A level (q/q′) is the Fermi level at which those charges tie. Levels are counted from the same method's conduction edge in the perfect cell, with its atoms at rest, so a negative one is in the gap and a positive one in the band. That edge is at Γ, from a 2×2×2 mesh. Electrons that spread over more than a quarter of the atoms are the band's, and give no value. Atoms' shares and charges, lengths and harmonic wavenumbers are r²SCAN's. A free energy adds the ideal gas and three modes for each atom that comes or goes, and no other change in the film's vibrations or edges. To see whether the glass itself had relaxed, each full shell's form was undone, with any missing O put back in the best of up to 25 holes. A form one hop away wasn't, and may include such a gain. It's the end of one of the lowest few hops, and others may end lower. In, Ga and Zn count as bonded to O within 2.65, 2.35 and 2.5 Å, and to H within 2.45, 2.2 and 2.25. A bond to O is broken or made if it passes that by 0.15 Å on both sides. Coordinates are in Å from the O, the vacant site, the H or the middle of two H.", "film's_making": "The film is modelled by 7 cubic, periodic and stoichiometric cells of 174 atoms, with no surface and no hydrogen of their own. A learned potential cooled each from a melt, at 30 K/ps from 1,900 to 700 K, at no pressure. Most compositions were cooled more slowly, but those like this one then tend to crystallise. 1 more of this film's cells was dropped for beginning to crystallise. r²SCAN relaxed the cells to zero pressure, though a cube keeps a shear stress of about 1 GPa, and aged them: it put a vacancy (neutral, and +2) or a proton at each O, or a hydride beside each metal atom, relaxed, undid that and relaxed again, and kept any form that was over 0.04 eV lower with no O–O or metal–metal bond. A wider search can still find lower ones. A sputtered or ALD film isn't made so, and its structure may differ.", "known_errors": "At 34 sites r²SCAN's search was repeated with twice the effort and another seed. Of their 60 forms, 49 kept their energy within 0.05 eV. Seven came out lower, by up to 0.4 eV (about 30% of r²SCAN's gap), and four higher, by up to 0.75. Forms in five compositions were relaxed again in cells eight times as large, in r²SCAN at the lower cutoff and with no new search. Some bare vacancies then gave their electrons to the band, and fell by 0.4 to 1.5 eV (30% of r²SCAN's gap or more), so the small cell can hold forms that a film wouldn't. They were all three neutral ones whose filled level lay within 0.3 eV of the conduction edge, three of 13 from there to 0.7, and seven of nine at +1 within 0.6, but none of 13 deeper forms. With electrons kept at the defect, 39 levels moved by 0.05 eV (root mean square; 4% of that gap), and 81 formation energies by 0.06, but 20 others, in which more than five atoms move over 0.5 Å, by 0.18 (15%). At the same structures, 16 r²SCAN levels differed in VASP by 0.04 eV, and 40 formation energies by 0.07 (root mean squares; 3 and 5% of the gap). From each method's conduction edge, 29 levels lay on average 0.57 eV higher in r²SCAN than in the RPA with G₀W₀'s edge, and 0.40 higher in HSE06 (19 and 14% of G₀W₀'s gap). DD-PBE0's and HISS's differed from the RPA's by 2 and 5% of it (root mean squares), though their gaps are 17% wider. Those tests were made before the hydroxyl was searched at −1. With about twice the starts its energy stayed within 0.05 eV at 17 of 24 sites, fell at six, by up to 0.3 eV (about 25% of r²SCAN's gap), and rose at one, by 0.4. A site then also starts from the whole cell's other minima, which lowered about one in eight, by a median of 0.3 eV and up to 1.2. Others may be missed by as much. In cells eight times as large, 20 forms with two electrons trapped beside one H were relaxed again too. Five of the nine whose filled level lay over r²SCAN's conduction edge or within 0.3 eV of it gave them to the band, but none of 11 deeper ones. With their electrons kept, their levels moved by 0.05 eV (root mean square; 3% of r²SCAN's gap). With the hydroxyl, 13 r²SCAN levels differed in VASP by 0.02 eV (2% of the gap), and 11 lay on average 0.57 eV over the RPA's, HSE06's 0.36 over, DD-PBE0's 0.04 under and HISS's 0.06 over (19, 12, 1 and 2% of G₀W₀'s gap). The correction for images puts its whole charge at the H, which by a model of two point charges lowers its level by about 0.02 eV.", "lab_check": "We found no measured thermodynamic level or formation energy of this defect in an amorphous film, so those and their trends with composition are unchecked. r²SCAN and HSE06 make H a shallow donor in crystalline ZnO, In₂O₃ and β-Ga₂O₃, as H or muonium is observed to be, while DD-PBE0 and HISS put its (+1/−1) level 0.3 eV under β-Ga₂O₃'s conduction edge. In dense amorphous InGaZnO₄ each method makes the lowest H⁺ stabler than the lowest H⁻ up to the conduction edge, in all eight cells, and in HSE06 no neutral atom was stable at any of 58 sites, as measured carriers and muons imply. A hydroxyl beside two trapped electrons, which was searched after that check, is stabler than the cell's lowest H⁺ at the edge in one of them in DD-PBE0 and HISS, and in none in r²SCAN or HSE06. With no bar set, H⁻'s filled level there (at the 50 or so sites where it stood out from the valence band) was on average 27% shallower in HSE06 than a measured state that grows with H but may be OH's, and 3 to 6% deeper in HISS and DD-PBE0. Five of hydrogen's harmonic wavenumbers in crystalline ZnO and In₂O₃ were 5.3% from measured ones in r²SCAN (root mean square, with the stretches' anharmonicity taken out), which just misses our bar of 5%. HSE06's gap of amorphous InGaZnO₄ is 21% under measured ones, and DD-PBE0's and HISS's are 8 to 9% over.", "cell": {"atoms": "In60 Zn12 O102", "side_Å": 13.31, "film's_density_g/cm³": 6.63}, "site": "cell 2, site 136, an O that was chosen at random, apart from its cell's others", "cell's_gap_eV": {"r²SCAN": 0.89, "HSE06": 1.91, "DD-PBE0": 2.54, "HISS": 2.81, "HSE06, relaxed": 1.98}, "calculated_static_permittivity_in_the_correction": 15.4, "charges": [{"charge": "+1", "starting_structures": "51, of which 7 went to another place or bonding", "hydrogen_is": "a hydroxyl", "hydrogen": [{"nearest_O_Å": 1.007, "next_O_Å": 1.65, "between_those_O_Å": 2.65, "nearest_O's_metals": "In at 2.24 Å (6 O), In at 2.27 Å (6 O), In at 2.33 Å (6 O)", "Bader_charge_e": 0.59}], "from_the_chosen_site_Å": 3.19, "film's_change": {"furthest_move": "In by 0.99 Å", "move_over_0.5_Å": "2 In and 6 O", "bonds_broken": "3 In–O", "bonds_made": "4 In–O"}, "atoms_within_3.5_Å_xyz": "H 0.00 0.00 0.00; O -0.92 0.34 0.24; O 1.45 -0.73 -0.28; Zn 0.39 -1.42 -1.70; In -0.26 2.51 0.27; In -1.73 -1.65 0.86; Zn 1.47 -1.90 1.33; In 2.55 0.77 0.70; O -0.77 -0.15 -2.76; O 1.69 2.25 -0.62; O -0.53 -2.79 -0.59; In -2.47 0.43 -1.50; O -1.22 2.28 -1.70; O -0.27 -2.27 2.24; O 0.65 2.29 2.18; O 2.14 -0.44 2.39", "H's_wavenumbers_cm⁻¹": [2870, 1264, 970], "formation_energy_eV": {"r²SCAN": -1.33, "HSE06": -1.37, "DD-PBE0": -1.08, "HISS": -1.22, "HSE06, relaxed": -1.32}, "of_which_the_images'_correction_in_r²SCAN_eV": 0.08, "a_lower_form_one_hop_away": {"hop": "the proton moves to another O", "barrier_in_r²SCAN_eV": 0.46, "formation_energy_eV": {"r²SCAN": -1.37, "HSE06": -1.41, "DD-PBE0": -1.12, "HISS": -1.24, "HSE06, relaxed": -1.37}}}, {"charge": "0", "searched_without": "any start from the hydroxyl beside trapped electrons, which with one electron may be a form too, and the lowest", "starting_structures": "2, of which 1 trapped their charge elsewhere in the film and 1 gave electrons to the conduction band", "no_form": "r²SCAN found none here, and the hybrids weren't tried."}, {"charge": "−1", "searched_as": "H⁻ on metal", "starting_structures": "45, of which 5 went to another place or bonding and 18 gave electrons to the conduction band", "hydrogen_is": "H on metal", "hydrogen": [{"nearest_O_Å": 2.652, "its_metals": "Zn at 1.78 Å (3 O), In at 1.88 Å (5 O)", "Bader_charge_e": -0.43}], "from_the_chosen_site_Å": 4.08, "film's_change": {"furthest_move": "O by 2.32 Å", "move_over_0.5_Å": "3 O", "bonds_broken": "3 In–O and 1 Zn–O", "bonds_made": "4 In–O"}, "atoms_within_3.5_Å_xyz": "H 0.00 0.00 0.00; Zn -0.35 -1.10 1.36; In -0.41 1.66 0.80; Zn -1.41 -0.11 -1.97; O -0.32 0.41 2.60; O 0.27 0.69 -2.63; O -2.25 -1.55 -0.90; O -2.58 1.37 0.03; O 0.19 -2.81 0.96; O -2.24 -1.32 1.99; Zn -0.91 -3.07 -0.67; O 2.69 1.78 -0.66; O -0.49 3.19 -0.81; O 1.24 2.78 1.42", "H's_wavenumbers_cm⁻¹": [1275, 1076, 582], "highest_filled_Kohn–Sham_level_with_over_8%_on_H,_where_near_or_over_the_valence_edge_eV": {"r²SCAN": -0.92, "HSE06": -1.84, "DD-PBE0": -2.47, "HISS": -2.68, "HSE06, relaxed": -1.92}, "formation_energy_eV": {"r²SCAN": 1.26, "HSE06": 1.22, "DD-PBE0": 0.93, "HISS": 0.75, "HSE06, relaxed": 1.17}, "of_which_the_images'_correction_in_r²SCAN_eV": 0.06, "a_lower_form_one_hop_away": {"hop": "from H on metal to a hydroxyl", "barrier_in_r²SCAN_eV": 0.9, "formation_energy_eV": {"r²SCAN": 0.78, "HSE06": 0.64, "DD-PBE0": 0.36, "HISS": 0.36, "HSE06, relaxed": 0.58}}, "to_add_for_a_free_energy_eV": {"for its H, against 0.05 bar of H₂": {"100 °C": 0.3}}}, {"charge": "−1", "searched_as": "a hydroxyl beside two trapped electrons", "starting_structures": "102, of which 79 gave electrons to the conduction band, 3 trapped their charge elsewhere in the film and 1 went to another place or bonding", "hydrogen_is": "a hydroxyl", "hydrogen": [{"nearest_O_Å": 1.0, "next_O_Å": 1.62, "between_those_O_Å": 2.59, "nearest_O's_metals": "Zn at 2.03 Å (5 O), In at 2.18 Å (6 O), In at 2.36 Å (6 O)", "Bader_charge_e": 0.62}], "trapped_electrons": {"of_the_highest_filled_level": "In with 3 O has 23% (and gains 0.71 e), Zn with 3 O has 15% (and gains 0.36 e)", "closest_of_those_metals": "In–Zn at 2.78 Å, against 3.73 in the perfect film"}, "from_the_chosen_site_Å": 3.21, "film's_change": {"furthest_move": "O by 3.19 Å", "move_over_0.5_Å": "4 O, 1 Zn and 1 In", "bonds_broken": "7 In–O and 1 Zn–O", "bonds_made": "8 In–O and 1 Zn–O"}, "atoms_within_3.5_Å_xyz": "H 0.00 0.00 0.00; O -0.86 0.38 0.34; O 1.41 -0.13 -0.80; Zn -1.85 -1.11 1.28; O -0.66 -2.50 0.38; In -0.48 2.49 0.71; In 0.80 1.26 -2.42; In 2.75 0.75 0.59; In -2.48 0.78 -1.34; O 1.36 2.08 1.67; In 1.45 -2.20 -1.42; O 0.40 2.87 -1.17; O -2.93 -1.17 -0.59; O -1.20 0.47 -2.94; O -2.66 2.20 0.15", "H's_wavenumbers_cm⁻¹": [3004, 1109, 1044], "trapped_electrons'_Kohn–Sham_level_eV": {"r²SCAN": -0.09, "HSE06": -0.57, "DD-PBE0": -1.18, "HISS": -1.04, "HSE06, relaxed": -0.68}, "formation_energy_eV": {"r²SCAN": 0.83, "HSE06": 0.58, "DD-PBE0": 0.31, "HISS": 0.25, "HSE06, relaxed": 0.56}, "of_which_the_images'_correction_in_r²SCAN_eV": 0.08, "relaxed_at_+1,_in_r²SCAN_at_the_lower_cutoff": {"over_the_form_given_at_+1_eV": 0.56, "film's_furthest_atom_from_its_first_place_Å": 2.85}}], "level_(+1/−1)_from_the_conduction_edge_eV": {"r²SCAN": 1.08, "HSE06": 0.98, "DD-PBE0": 0.69, "HISS": 0.74, "HSE06, relaxed": 0.94}, "that_level_with_each_form_at_−1_eV": {"searched as H⁻ on metal": {"r²SCAN": 1.3, "HSE06": 1.29, "DD-PBE0": 1.0, "HISS": 0.99, "HSE06, relaxed": 1.24}, "searched as a hydroxyl beside two trapped electrons": {"r²SCAN": 1.08, "HSE06": 0.98, "DD-PBE0": 0.69, "HISS": 0.74, "HSE06, relaxed": 0.94}}, "that_level_with_the_lower_forms_one_hop_away_eV": {"r²SCAN": 1.08, "HSE06": 0.99, "DD-PBE0": 0.71, "HISS": 0.75, "HSE06, relaxed": 0.96}, "stable_charge_at_the_conduction_edge,_before_any_hop": {"r²SCAN": "+1", "HSE06": "+1", "DD-PBE0": "+1", "HISS": "+1", "HSE06, relaxed": "+1"}, "those_methods_agree_on_it": true, "notes": ["In the first form at −1, it settled outside the places or the bonding that were searched, and the values are for where it went.", "In the first form at −1, the film doesn't go back once the defect is undone, but in r²SCAN stays 0.42 eV over where it began.", "In the second form at −1, in r²SCAN, the highest filled level lies over the conduction edge or within 0.3 eV of it, so in a larger cell the band may take its electrons.", "In the second form at −1, the film doesn't go back once the defect is undone, but in r²SCAN stays 1.21 eV over where it began."], "note_on_the_runs": "A run of rough relaxations has up to four, with the time of all and the steps of the longest.", "run_times": ["rough r²SCAN relaxations of a search, in our DFT code, 28 runs (174 to 175 atoms): 39 to 726 s each on 8 vCPUs (AMD EPYC, Intel Xeon).", "relaxations with a learned potential, and not DFT, 2 runs (175 atoms): 13 to 16 s each on one shared H100.", "rough r²SCAN relaxations of a search, in our DFT code, 32 runs (174 to 175 atoms): 174 to 2,353 s each on 4 vCPUs (AMD EPYC, AMD EPYC 9755, Intel Xeon).", "r²SCAN relaxation and single point, in our DFT code, 7 runs (174 to 175 atoms): 211 to 669 s each on 8 vCPUs (AMD EPYC, AMD EPYC 9755, Intel Xeon).", "single points in HSE06, DD-PBE0, HISS, with the search for lower states, in our DFT code, 3 runs (175 atoms): 46 to 56 s each on one H100.", "HSE06 relaxation and single point, in our DFT code, 3 runs (175 atoms): 25 to 34 s each on one H100.", "r²SCAN force constants by finite differences, in our DFT code, 3 runs (175 atoms): 304 to 1,279 s each on 8 vCPUs (AMD EPYC 9755, Intel Xeon).", "the molecule H₂ in each method, in our DFT code (2 atoms): 63 s on one H200.", "single points in HSE06, DD-PBE0, HISS, with the search for lower states, in our DFT code (174 atoms): 1,539 s on 16 vCPUs (Intel Xeon).", "HSE06 relaxation and single point, in our DFT code (174 atoms): 1,966 s on 16 vCPUs (Intel Xeon).", "single points in r²SCAN, HSE06, DD-PBE0, HISS, with the search for lower states, in our DFT code (174 atoms): 3,506 s on 32 vCPUs (AMD EPYC).", "single points in HSE06, with the search for lower states, in our DFT code (174 atoms): 49 s on one H100."]}